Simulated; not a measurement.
{"formula": "Ba2IrTaO6", "space_group": "Fm-3m", "property": "large polarons", "method": {"name": "r²SCAN, by Fröhlich's model and Feynman's solution of it, from the band masses, the Born charges and the vibrations at Γ", "program": "dft", "known_error": "In our tests on six simple semiconductors and halides, the electrons' coupling lay within 20% of the value that follows from measurements in five (listed by Devreese, arXiv:cond-mat/0004497) and was half of it in CuCl (whose measured phonon we took from memory), and holes, edges of d or f bands and compounds of Pb, Bi or Po weren't tested."}, "notes": ["Spin–orbit coupling is left out. Where an edge is made of the levels of Ir or Ta, other than s levels, it can change that carrier's mass severalfold, and the other values change with the mass.", "Masses are in electron masses, at the polar phonons' energy from each band edge, and α is the Fröhlich coupling. The model leaves out short-range forces, which can trap a carrier whatever its α.", "The remaining notes are on the crystal's structure and ground state.", "In our tests on compounds of Rh, Ir, Pd, Pt or Au with oxygen or a halogen, the gap in r²SCAN was typically 30 to 50% narrower than HSE06's, which may itself be too wide.", "With spin–orbit coupling a gap in r²SCAN is usually too narrow, so it needn't be nearer the real one than the gap without."], "values": {"electron_frohlich_coupling": 1.62, "electron_polaron_binding_meV": 105, "electron_polaron_mass_m_e": null, "hole_frohlich_coupling": 2.88, "hole_polaron_binding_meV": 190, "hole_polaron_mass_m_e": null, "mean_longitudinal_polar_phonon_meV": 63}, "structure": {"cell": {"a": 8.116}, "sites": [["Ba", "8c", 0.25, 0.25, 0.25], ["Ir", "4a", 0, 0, 0], ["Ta", "4b", 0.5, 0.5, 0.5], ["O", "24e", 0.255, 0, 0]], "relaxed_in": "r²SCAN", "starting_structure": "a calculated one from the Alexandria database"}, "ground_state": {"method": "r²SCAN", "program": "dft", "energy_above_hull_meV_per_atom": 16, "magnetic_order": "none"}, "notes_on_the_results": {"notes": ["ε∞ is 5.99 and ε₀ is 19.1, and 1/ε∞ − 1/ε₀, as a mean over directions, is 0.115. The longitudinal polar modes that screen most lie between 18 and 88 meV. One mean stands for them only roughly.", "Electrons, at Γ: the conductivity mass is 0.50, and α uses ⟨√m⟩² = 0.87, over 2 bands. Summed over the polar modes, α is 1.62, and with a mean phonon of 63 meV the length √(ħ/2mω) is 8.3 Å. The polaron is bound by 105 meV, and its mass is 0.67. The bands' mixing, which is left out, would make the polaron heavier. By direction and band, the masses run from about 0.22 to 170 or more, so one mass stands for them only roughly. The conductivity mass and the polaron's mass are unsure, since they depend on how the band is interpolated and averaged between the calculated directions. The band is no ellipsoid, and by a rough estimate its warping could change the polaron's mass by over a fifth. So the polaron's mass counts as no value. At 0.77 Å⁻¹ from this edge the band is still within 0.01 eV of it, so these carriers' values are rough.", "Holes, at X: the conductivity mass is 2.0, and α uses ⟨√m⟩² = 2.7, over 2 bands. Summed over the polar modes, α is 2.88, and with a mean phonon of 63 meV the length √(ħ/2mω) is 4.7 Å. The polaron is bound by 190 meV, and its mass is 7.3. With the band's anisotropy, the coupling adds to the polaron's mass, to first order, as α = 5.63 would in a round band. The bands' mixing, which is left out, would make the polaron heavier. By direction and band, the masses run from about 1.0 to 120 or more, so one mass stands for them only roughly. The polaron's mass counts as no value, since at so strong a coupling it rises steeply with any error in α, and the carrier may trap itself. Many carriers would lie further from the edge than the band was followed, so the conductivity mass and the polaron's mass are rough.", "Each band within 0.12 eV of an edge is calculated out to 0.4 Å⁻¹ from it, and interpolated smoothly between the calculated directions. The conductivity mass is from the carriers' mean squared speed in those bands, by Boltzmann's weights. Their kT is set to two fifths of the phonons' energy, so that a parabolic band's current would be carried at that energy.", "For the coupling and the range of masses, a band is taken as a parabola in each direction, which understates α and the polaron's mass where it flattens further out. Where it doesn't reach the phonons' energy, the parabola is fitted where it comes nearest to that, and is rough. In the coupling, a split-off band counts by its Boltzmann factor at 300 K, or is left out if it's over 0.04 eV away and flat in some direction. A polaron's mass is the conductivity mass times the factor that Feynman's whole solution gives for the ellipsoid that best fits its band."]}, "run_times": {"this_property": ["r²SCAN DFPT Γ-point phonons, permittivity and Born charges with their ground state (10 atoms, 5×5×5 k-mesh, further k-points of its own for the field's response): 23 s on 16 vCPUs (AMD EPYC).", "r²SCAN single point with band energies, 2 runs (10 atoms, 4×4×4 k-mesh): 10 s (bands at 49 k-points) and 10 s (bands at 56 k-points) on 4 vCPUs (AMD EPYC).", "r²SCAN single point with band energies (10 atoms, 4×4×4 k-mesh, bands at 169 k-points): 15 s on 4 vCPUs (Intel Xeon).", "Together these used 8.5 vCPU-minutes."]}}